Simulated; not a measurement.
{"formula": "Cs4CaGe3Br12", "space_group": "Im-3m", "property": "orbital make-up of the electronic states", "method": {"name": "r²SCAN+rVV10, with Löwdin's projections of the states", "program": "our DFT code", "known_error": "In our tests on 61 crystals, our DFT code and VASP agreed within 0.05 eV on a centre and 1 point on a share nine times in ten, but another choice of orbitals often changes a share by 10 to 60% of itself, and typically moves a centre by 0.1 eV, or by 0.3 for an early metal's d and 0.7 for a metal's p."}, "notes": ["Our DFT code projects the states on free atoms' orbitals, made orthogonal by Löwdin's method, and our own script averages over energy, so counts and shares are approximate.", "A shell's centre is the mean energy of the middle 80% of its filled states, over all its element's atoms, and its marks are the means around their 10% and 90% points. Its count includes its share of the bonds, so a formally empty shell has one too.", "Energies are from the valence-band top, and states are counted down to −17 eV. A shell may have gaps between its marks, so its centre is a mean and needn't be a level. Weight in a distant band can pull a mark far out, and the centre too.", "The shares of the highest filled and the lowest empty state are means over any states that are degenerate with them. Those within 0.3 eV can differ, since a flatter band nearby can outweigh that state.", "The rest of the states lies in shells that aren't named, such as most elements' outer s, or in no orbital, as between the atoms. Most metals' empty p shells aren't projected on, so their neighbours' counts and shares take in part of that weight.", "The empty d shell of Ca is projected on for the shares, and not for the counts.", "The empty d shell of Cs isn't projected on, so the other atoms' shares take in part of that weight.", "The d shell of Ca is wide enough to take in part of the neighbours' states, so its weight in the filled states can be too high.", "These states are calculated without spin–orbit coupling, which would split Br 4p and Cs 5p.", "The remaining notes are on the crystal's structure and ground state.", "The gap of a halide in r²SCAN+rVV10 is typically 25 to 35% too narrow, by our tests."], "values": {"filled_shells": {"Cs 5p": {"electrons_per_atom": 6.0, "centre_eV": -8.03, "lower_mark_eV": -8.1, "upper_mark_eV": -8.0}, "Ge 4s": {"electrons_per_atom": 1.9, "centre_eV": -6.78, "lower_mark_eV": -10.2, "upper_mark_eV": -1.0}, "Ge 4p": {"electrons_per_atom": 1.7, "centre_eV": null, "lower_mark_eV": null, "upper_mark_eV": -2.3}, "Br 4p": {"electrons_per_atom": 5.5, "centre_eV": -2.64, "lower_mark_eV": -4.4, "upper_mark_eV": -1.7}}, "shares_within_0.3_eV_of_the_valence_band_top_percent": {"Br 4p": 59, "Ge 4s": 31, "Ge 4p": 6, "the rest": 4}, "shares_within_0.3_eV_of_the_conduction_band_bottom_percent": {"Ge 4p": 79, "Br 4p": 8, "the rest": 13}, "shares_of_the_highest_filled_state_percent": {"Br 4p": 63, "Ge 4s": 33, "the rest": 4}, "shares_of_the_lowest_empty_state_percent": {"Ge 4p": 84, "Br 4p": 4, "the rest": 12}}, "structure": {"cell": {"a": 11.09}, "sites": [["Cs", "8c", 0.25, 0.25, 0.25], ["Ca", "2a", 0, 0, 0], ["Ge", "6b", 0, 0.5, 0.5], ["Br", "12d", 0.25, 0, 0.5], ["Br", "12e", 0.2537, 0, 0]], "relaxed_in": "r²SCAN+rVV10", "starting_structure": "a calculated one from the Alexandria database"}, "ground_state": {"method": "r²SCAN+rVV10", "program": "our DFT code", "energy_above_hull_meV_per_atom": 20, "magnetic_order": "none"}, "notes_on_the_results": {"notes": ["Part of Ge 4p lies far down, among the s bands, which pull its lower mark down to −15.0 eV, and can pull its centre too, which comes out at −5.32 eV, so neither is given as a value.", "The highest energy at which Cs 5p holds most of the states is −7.97 eV, with no empty range between that and the next filled states."]}, "run_times": {"this_property": ["Our DFT code, r²SCAN+rVV10 single point with density of states, 2 runs (20 atoms, 4×4×4 k-mesh, 7×7×7 k-mesh for the density of states): 27 to 31 s each on 16 vCPUs (Intel Xeon).", "Of these, the runs added for the analysis of the shells (methods run: r²SCAN+rVV10) used 7.2 vCPU-minutes.", "Of these, the runs added for the analysis of the band edges (methods run: r²SCAN+rVV10) used 8.3 vCPU-minutes.", "A calculation may also rest on runs that weren't added for it."]}}